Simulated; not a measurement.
{"formula": "InGa5Al", "space_group": "P4/mmm", "property": "optical response and colour of a metal", "method": {"name": "r²SCAN", "program": "dft", "known_error": "In our tests on 21 metals, its reflectance near 633 nm missed the measured one by 4 percentage points in the median, but by 19 to 28 in copper, TiN and AuAl₂, and in an earlier test by 38 in VN."}, "notes": ["The spectrum is that of independent particles, without local fields or spin–orbit coupling. The free electrons' damping isn't calculated, but taken as 0.1 eV. The transitions between bands are smeared by 0.1 eV, and their lifetimes, which would smooth peaks and dips, are left out.", "A reflectance is a flat surface's at normal incidence, and the colour is that of its mirror reflection in daylight. They and ε are means over polarisations. The film is free-standing and has that mean ε, and the sunlight is AM1.5G. The sphere is far smaller than the wavelength, and a value for a range is a mean over photon energy.", "The lowest plasmon is taken as the first energy at which ε₁ rises through zero with an ε₂ under 2, or under 5 if that zero is sharp. The strongest peak of energy loss can lie far higher. Over 8 eV ε₁ often grazes zero, so the plasmon can be many eV wide, and another zero could have counted. Its energy hasn't been tested against measurement."], "structure": {"cell": {"a": 4.046, "c": 8.357}, "sites": [["In", "1a", 0, 0, 0], ["Ga", "1b", 0, 0, 0.5], ["Ga", "4i", 0, 0.5, 0.2577], ["Al", "1d", 0.5, 0.5, 0.5]], "relaxed_in": "r²SCAN", "starting_structure": "a calculated one from the Alexandria database"}, "values": {"unscreened_plasma_energy_of_free_electrons_eV": 8.94, "least_unscreened_plasma_energy_over_polarisations_eV": 7.97, "polarisation_of_plasmon_and_onset": "across c", "lowest_plasmon_eV": 13.31, "interband_onset_eV": null, "reflectance_percent": {"450 nm": 88, "550 nm": 87, "633 nm": 88, "650 nm": 88}, "permittivity_at_633_nm": {"ε1": -49, "ε2": 27}, "interband_ε2": {"0.5 eV": 102, "0.75 eV": 129, "1 eV": 116, "1.25 eV": 84, "1.5 eV": 52, "2 eV": 24, "3 eV": 7.9, "5 eV": 1.5}, "plasmonic_quality_−ε1/ε2_at_633_nm": 1.8, "colour_CIELAB": {"L*": 95, "a*": 0, "b*": 0, "C*": 0}, "sunlight_absorbed_by_an_opaque_piece_percent": 13, "daylight_through_a_10_nm_film_percent": 9, "width_of_hyperbolic_range_eV": 0.0, "absorption_of_a_small_sphere_in_water_um2_per_um3": {"400 to 700 nm": 3.6, "700 to 1350 nm": 1.0}, "mean_interband_ε2_from_800_to_2500_nm": 100}, "ground_state": {"method": "r²SCAN", "program": "dft", "energy_above_hull_meV_per_atom": 104, "magnetic_order": "none"}, "notes_on_the_results": {"notes": ["The free electrons' plasma energy is 8.94 eV (9.4 across c and 8.0 along c). The plasmon is given for light polarised across c, where the crystal conducts best. With the transitions between bands, the lowest plasmon lies at 13.31 eV, where that polarisation's ε₁ rises through zero and ε₂, with the free electrons' part, is 0.07.", "Up to 8 eV, the mean ε₂ of the transitions between bands has a local peak of 129 at 0.8 eV. For light polarised across c, the ε₂ of the transitions between bands is already over 1 at 0.3 eV, the lowest energy that is looked at, so no onset is given. A clear window, in which it stays under 1 just above the plasmon, is looked for only where the plasmon lies under 5 eV.", "At 633 nm, depending on the polarisation, it reflects 90% across c and 84% along c, a contrast of 7 points by the unrounded values.", "The absorption of a small sphere of it in water has no strong, clear peak between 0.5 and 5 eV, but rises to 31 μm² per μm³ by 5 eV. The sphere's plasmon needs ε₁ near −3.5 and a small ε₂."]}, "run_times": {"this_property": ["r²SCAN single point with independent-particle optics (7 atoms, 432 k-points, 84 bands, k·p interpolation between the k-points): 78 s on 4 vCPUs (Intel Xeon)."]}}